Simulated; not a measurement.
{"series": "K through sheets with one metal vacancy", "what_changes": "the sheet", "about": "These values are gathered from the members' own records, and the series may have further members that aren't given here. A pair of members is compared in the methods that have both. The methods disagree on it if two put it in opposite orders, each by more than any stated margin, and it's otherwise too close to tell if one is within that margin. Signs are counted likewise. A percentage is null where the mean size is within the margin. Agreement between methods doesn't show that they're right.", "quantities": [{"quantity": "the barrier for one neutral atom to pass through, from where it lands on the upper face (0 where it falls into the opening; a low one can hide a deep trap, as it leaves out the energy to get away), in eV", "methods_and_checks": ["Plane-wave PAW DFT in our DFT code, on a neutral, free-standing sheet. r²SCAN+rVV10 (in TaS₂ and NbS₂, rev-vdW-DF2) relaxed the minima and paths, which the learned potential PET-MAD-S 1.6 proposed, and the other functionals are single points at its structures. The barriers are unchecked, as we found no measured one for a metal's passage through a known opening. Against related measurements, mostly on supported sheets or bulk crystals, r²SCAN+rVV10 missed two of our marks. Taking a top under the free atom's energy plus 0.3 eV as passable, it gave 4 of 5 reported outcomes (3 of them inferred with DFT's help), but not the only one that was blocked, Au at bilayer silica. For K on graphene it gave a binding 46% (0.46 eV) stronger, and a height just over 7% lower, than those on graphite, against marks of 25% and 7%. It met our marks on 6 bond lengths in graphene's holes (1.2% off on average; 4 are EXAFS fits of N-doped carbon powders) and on adatoms' sites and magnetism (5 of 6 right, but not Co's site). The search can miss a lower path or minimum. A second one, with other random starts and twice the effort, moved 5 of 58 random cases' barriers by over 0.1 eV: one down by 0.4 eV (53%), and four up by 8 to 14%. Another learned potential led DFT to a barrier over 0.1 eV lower in 2 of 27 (by 4 to 5%), and to such a deeper minimum in 1 of 28 (by 7% of its binding). Cells about twice as large moved 10 barriers by 0.05 eV on average (1.5% of their mean, but 45% of the smallest), and their binding energies by up to 7%, though the cases that depend most on the k-mesh weren't among them. In 4 cases VASP, on the same structures, differed by up to 0.02 eV in the barrier (at most 8%) and up to 0.13 eV in the binding energy (29% of that one)."], "members": [{"member": "monolayer 1H-MoSe₂", "note": "In r²SCAN+rVV10 the cell's moment is 3 μB at the upper landing and 1 at the top, so the barrier assumes that the spin changes freely on the way.", "r²SCAN+rVV10": 2.5, "HSE06+rVV10": 2.23, "rev-vdW-DF2": 2.35, "RPBE": 2.58}, {"member": "monolayer 1H-MoS₂", "r²SCAN+rVV10": 2.76, "HSE06+rVV10": 2.41, "rev-vdW-DF2": 2.62, "RPBE": 2.9}, {"member": "monolayer 1H-MoTe₂", "note": "In r²SCAN+rVV10 the cell's moment is 5 μB at the upper landing and 1 at the top, so the barrier assumes that the spin changes freely on the way.", "r²SCAN+rVV10": 2.89, "HSE06+rVV10": 2.7, "rev-vdW-DF2": 2.61, "RPBE": 2.82}, {"member": "monolayer 1H-TaS₂", "rev-vdW-DF2": 2.05, "r²SCAN+rVV10": 2.11, "RPBE": 2.48}, {"member": "monolayer 1H-WSe₂", "r²SCAN+rVV10": 2.77, "HSE06+rVV10": 2.49, "rev-vdW-DF2": 2.68, "RPBE": 2.93}, {"member": "monolayer 1H-WS₂", "r²SCAN+rVV10": 3.07, "HSE06+rVV10": 2.76, "rev-vdW-DF2": 2.94, "RPBE": 3.25}, {"member": "monolayer 1T-PtSe₂", "r²SCAN+rVV10": 1.31, "HSE06+rVV10": 1.29, "rev-vdW-DF2": 1.17, "RPBE": 1.11}], "agreement": {"margin": 0.1, "all methods": {"on_each_member's_sign": {"agree": 7, "disagree": 0}, "on_each_pair's_order": {"agree": 16, "disagree": 1, "too_close_to_tell": 4}}, "rev-vdW-DF2 against r²SCAN+rVV10": {"on_each_member's_sign": {"agree": 7, "disagree": 0}, "on_each_pair's_order": {"agree": 18, "disagree": 0, "too_close_to_tell": 3}, "mean_difference": -0.141, "mean_absolute_difference_as_percent_of_the_mean_size": 5.7, "mean_absolute_difference_in_changes_between_members_as_percent_of_their_mean_size": 11.1}, "RPBE against r²SCAN+rVV10": {"on_each_member's_sign": {"agree": 7, "disagree": 0}, "on_each_pair's_order": {"agree": 17, "disagree": 1, "too_close_to_tell": 3}, "mean_difference": 0.0943, "mean_absolute_difference_as_percent_of_the_mean_size": 6.9, "mean_absolute_difference_in_changes_between_members_as_percent_of_their_mean_size": 32.2}, "HSE06+rVV10 against r²SCAN+rVV10": {"on_each_member's_sign": {"agree": 6, "disagree": 0}, "on_each_pair's_order": {"agree": 13, "disagree": 0, "too_close_to_tell": 2}, "mean_difference": -0.237, "mean_absolute_difference_as_percent_of_the_mean_size": 9.3, "mean_absolute_difference_in_changes_between_members_as_percent_of_their_mean_size": 20.2}}}, {"quantity": "the atom's binding energy in the deepest minimum that was found at the opening with the sheet's atoms in their places, from the free atom (positive where it binds), in eV", "methods_and_checks": ["Plane-wave PAW DFT in our DFT code, on a neutral, free-standing sheet. r²SCAN+rVV10 (in TaS₂ and NbS₂, rev-vdW-DF2) relaxed the minima and paths, which the learned potential PET-MAD-S 1.6 proposed, and the other functionals are single points at its structures. The barriers are unchecked, as we found no measured one for a metal's passage through a known opening. Against related measurements, mostly on supported sheets or bulk crystals, r²SCAN+rVV10 missed two of our marks. Taking a top under the free atom's energy plus 0.3 eV as passable, it gave 4 of 5 reported outcomes (3 of them inferred with DFT's help), but not the only one that was blocked, Au at bilayer silica. For K on graphene it gave a binding 46% (0.46 eV) stronger, and a height just over 7% lower, than those on graphite, against marks of 25% and 7%. It met our marks on 6 bond lengths in graphene's holes (1.2% off on average; 4 are EXAFS fits of N-doped carbon powders) and on adatoms' sites and magnetism (5 of 6 right, but not Co's site). The search can miss a lower path or minimum. A second one, with other random starts and twice the effort, moved 5 of 58 random cases' barriers by over 0.1 eV: one down by 0.4 eV (53%), and four up by 8 to 14%. Another learned potential led DFT to a barrier over 0.1 eV lower in 2 of 27 (by 4 to 5%), and to such a deeper minimum in 1 of 28 (by 7% of its binding). Cells about twice as large moved 10 barriers by 0.05 eV on average (1.5% of their mean, but 45% of the smallest), and their binding energies by up to 7%, though the cases that depend most on the k-mesh weren't among them. In 4 cases VASP, on the same structures, differed by up to 0.02 eV in the barrier (at most 8%) and up to 0.13 eV in the binding energy (29% of that one)."], "members": [{"member": "monolayer 1H-MoSe₂", "r²SCAN+rVV10": 3.0, "HSE06+rVV10": 2.95, "rev-vdW-DF2": 2.67, "RPBE": 2.3}, {"member": "monolayer 1H-MoS₂", "r²SCAN+rVV10": 3.59, "HSE06+rVV10": 3.69, "rev-vdW-DF2": 3.2, "RPBE": 2.84}, {"member": "monolayer 1H-MoTe₂", "r²SCAN+rVV10": 2.47, "HSE06+rVV10": 2.43, "rev-vdW-DF2": 2.13, "RPBE": 1.84}, {"member": "monolayer 1H-TaS₂", "rev-vdW-DF2": 3.42, "r²SCAN+rVV10": 3.77, "RPBE": 3.18}, {"member": "monolayer 1H-WSe₂", "r²SCAN+rVV10": 2.95, "HSE06+rVV10": 3.0, "rev-vdW-DF2": 2.55, "RPBE": 2.18}, {"member": "monolayer 1H-WS₂", "r²SCAN+rVV10": 3.4, "HSE06+rVV10": 3.46, "rev-vdW-DF2": 3.04, "RPBE": 2.66}, {"member": "monolayer 1T-PtSe₂", "r²SCAN+rVV10": 2.98, "HSE06+rVV10": 2.97, "rev-vdW-DF2": 2.58, "RPBE": 2.19}], "agreement": {"margin": 0.1, "all methods": {"on_each_member's_sign": {"agree": 7, "disagree": 0}, "on_each_pair's_order": {"agree": 18, "disagree": 0, "too_close_to_tell": 3}}, "rev-vdW-DF2 against r²SCAN+rVV10": {"on_each_member's_sign": {"agree": 7, "disagree": 0}, "on_each_pair's_order": {"agree": 18, "disagree": 0, "too_close_to_tell": 3}, "mean_difference": -0.367, "mean_absolute_difference_as_percent_of_the_mean_size": 11.6, "mean_absolute_difference_in_changes_between_members_as_percent_of_their_mean_size": 6.6}, "RPBE against r²SCAN+rVV10": {"on_each_member's_sign": {"agree": 7, "disagree": 0}, "on_each_pair's_order": {"agree": 18, "disagree": 0, "too_close_to_tell": 3}, "mean_difference": -0.71, "mean_absolute_difference_as_percent_of_the_mean_size": 22.4, "mean_absolute_difference_in_changes_between_members_as_percent_of_their_mean_size": 16.6}, "HSE06+rVV10 against r²SCAN+rVV10": {"on_each_member's_sign": {"agree": 6, "disagree": 0}, "on_each_pair's_order": {"agree": 12, "disagree": 0, "too_close_to_tell": 3}, "mean_difference": 0.0183, "mean_absolute_difference_as_percent_of_the_mean_size": 1.7, "mean_absolute_difference_in_changes_between_members_as_percent_of_their_mean_size": 15.9}}}]}